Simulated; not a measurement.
{"material": "amorphous Hf₀.₉Sr₀.₁O₁.₉ on monolayer MoS₂", "family": "amorphous insulators on monolayer channels", "design": {"channel": "MoS2", "host": "Hf", "guest": "Sr", "share": 0.1, "nitrogen": 0}, "what": "one cell of amorphous Hf₀.₉Sr₀.₁O₁.₉", "formula": "Hf31Sr3O65", "method": "Quenched from the melt with the learned potential PET-MAD, which also gave the vibrations, and relaxed with its cell in r²SCAN (our DFT code). The gap with vibrations is from one snapshot, so its difference from the gap at rest is noisy. A gap is at Γ. It passes over one filled level for every 20 anions, and up to as many empty ones that are spread over fewer than ten atoms. The optical permittivity is from r²SCAN in VASP.", "check_against_measurements": {"summary": "This method failed its check, against 20 barriers for holes by photoemission on MoS₂ and WS₂ of one or more layers. A change of insulator was 1.31 eV off (root mean square), where 0.5 was allowed and predicting no change gives 1.28. The values were 1.0 eV off, and the worst, one each of TiO₂ and ZnO, 2.5 eV. Three changes of channel on silica were 0.95 eV off, against 0.57. Six conduction edges by internal photoemission were from 0.4 eV too low to 1.4 eV too high. These figures are from before hydrogen was tethered to the anions in the melt. The channel's gap, which the barrier for electrons subtracts, is unchecked, as are the density, the permittivity and the bonds.", "properties": {}}, "caveats": ["By our own rule, a cell is partly crystallised if its cations' strongest Bragg peak is over half a perfect crystal's. Glassy ones have 0.15 to 0.4 of it, and some lie between.", "The hybrid's gaps of these glasses can miss those of real films by about 2 eV either way. Silica's is 9.9 eV against a measured 8.9 (Afanas'ev and Stesmans, 2000)."], "quench_ps": 14.1, "partly_crystallised": false, "density_g_cm3": 8.682, "optical_permittivity_zz": 4.021, "gap_ev": {"r2scan": 4.277, "hse06": 5.368, "dielectric_dependent_pbe0": 6.118, "dielectric_dependent_pbe0_with_vibrations": 5.889}, "cations": {"Hf": {"anions_around": 6.452, "median_bond_angstrom": 2.11}, "Sr": {"anions_around": 7.0, "median_bond_angstrom": 2.561}}, "largest_force_left_ev_angstrom": 0.035, "structure_from_learned_potential": {"lattice_angstrom": [[10.968, 0.0, 0.0], [0.0, 10.968, 0.0], [0.0, 0.0, 10.968]], "sites_fractional": [["O", 0.4566, 0.0771, 0.1979], ["Hf", 0.0531, 0.021, 0.376], ["Hf", 0.512, 0.0295, 0.3722], ["Hf", 0.2261, 0.7948, 0.2464], ["O", 0.8552, 0.2873, 0.3435], ["O", 0.1835, 0.0345, 0.5281], ["O", 0.3688, 0.4147, 0.3764], ["Hf", 0.7767, 0.8369, 0.3524], ["Hf", 0.7935, 0.9043, 0.6353], ["Sr", 0.437, 0.419, 0.8452], ["O", 0.4519, 0.9919, 0.8844], ["O", 0.1705, 0.7641, 0.6216], ["Hf", 0.8109, 0.1711, 0.7407], ["Hf", 0.4865, 0.9409, 0.061], ["O", 0.9802, 0.2705, 0.733], ["O", 0.6151, 0.1793, 0.394], ["O", 0.1408, 0.8529, 0.4137], ["O", 0.1543, 0.9675, 0.2192], ["Hf", 0.6973, 0.4774, 0.1297], ["O", 0.9199, 0.8881, 0.4771], ["Hf", 0.7798, 0.7796, 0.0191], ["Hf", 0.8818, 0.6001, 0.7914], ["O", 0.1948, 0.7269, 0.8894], ["O", 0.7611, 0.2554, 0.5877], ["O", 0.9161, 0.0252, 0.706], ["O", 0.4258, 0.7115, 0.5034], ["O", 0.6542, 0.7309, 0.4375], ["O", 0.7663, 0.5866, 0.9977], ["O", 0.2988, 0.016, 0.0437], ["Hf", 0.0039, 0.3332, 0.2517], ["O", 0.1987, 0.2928, 0.8331], ["O", 0.1832, 0.2137, 0.0453], ["Hf", 0.5822, 0.6419, 0.6063], ["O", 0.0117, 0.4663, 0.8814], ["O", 0.3076, 0.5267, 0.0529], ["O", 0.0633, 0.4821, 0.1413], ["O", 0.3732, 0.8884, 0.3653], ["Hf", 0.2983, 0.8756, 0.5355], ["O", 0.7081, 0.974, 0.4803], ["O", 0.8493, 0.4875, 0.2384], ["O", 0.6057, 0.8896, 0.2712], ["O", 0.9615, 0.229, 0.1048], ["Hf", 0.2847, 0.6719, 0.7372], ["O", 0.6076, 0.4904, 0.5002], ["O", 0.0742, 0.4256, 0.3949], ["O", 0.6826, 0.0393, 0.7293], ["Hf", 0.0866, 0.1231, 0.6722], ["O", 0.3675, 0.2958, 0.1695], ["O", 0.391, 0.809, 0.1557], ["Hf", 0.9722, 0.6223, 0.2368], ["O", 0.1152, 0.1854, 0.2999], ["O", 0.5736, 0.3733, 0.2581], ["Hf", 0.7985, 0.1493, 0.4363], ["O", 0.0888, 0.0876, 0.862], ["O", 0.8876, 0.6695, 0.4027], ["O", 0.5348, 0.4304, 0.0409], ["O", 0.867, 0.0321, 0.2889], ["O", 0.6363, 0.8116, 0.6846], ["O", 0.9706, 0.1279, 0.5076], ["Hf", 0.3285, 0.1781, 0.5627], ["O", 0.6122, 0.8267, 0.9914], ["O", 0.3645, 0.1523, 0.3863], ["O", 0.9925, 0.545, 0.6461], ["O", 0.8921, 0.7522, 0.662], ["O", 0.4583, 0.6052, 0.7324], ["Hf", 0.8107, 0.116, 0.0861], ["Hf", 0.4172, 0.4778, 0.1886], ["Hf", 0.2669, 0.1381, 0.1928], ["Hf", 0.5281, 0.3455, 0.4368], ["O", 0.9125, 0.7454, 0.8968], ["Hf", 0.1227, 0.4179, 0.7109], ["Sr", 0.8339, 0.4607, 0.4968], ["O", 0.4492, 0.0111, 0.5597], ["Hf", 0.0168, 0.7335, 0.5213], ["O", 0.8421, 0.7566, 0.1932], ["Hf", 0.1523, 0.5736, 0.9889], ["O", 0.8598, 0.9506, 0.0312], ["Hf", 0.2269, 0.5167, 0.4217], ["O", 0.1754, 0.2761, 0.5923], ["O", 0.1043, 0.7185, 0.1247], ["Hf", 0.0365, 0.2549, 0.9341], ["O", 0.2347, 0.5148, 0.8238], ["O", 0.8469, 0.1913, 0.9155], ["O", 0.3718, 0.8372, 0.7047], ["O", 0.4554, 0.2947, 0.6026], ["O", 0.5682, 0.6031, 0.2136], ["O", 0.6328, 0.0771, 0.0645], ["Hf", 0.5161, 0.948, 0.727], ["O", 0.2336, 0.5308, 0.5993], ["O", 0.1138, 0.6519, 0.3588], ["O", 0.3318, 0.6275, 0.2923], ["Hf", 0.5393, 0.2415, 0.1011], ["Hf", 0.2955, 0.1342, 0.9023], ["Hf", 0.4961, 0.7339, 0.3235], ["O", 0.7302, 0.5653, 0.7046], ["O", 0.2814, 0.0898, 0.7218], ["O", 0.4483, 0.2237, 0.941], ["O", 0.7208, 0.2931, 0.0977], ["Sr", 0.0761, 0.897, 0.9762]]}, "structure_after_r2scan": {"lattice_angstrom": [[10.779, 0.154, -0.358], [0.154, 11.111, 0.178], [-0.358, 0.178, 10.934]], "sites_fractional": [["O", 0.4477, 0.0689, 0.2033], ["Hf", 0.0554, 0.0235, 0.3743], ["Hf", 0.5101, 0.0199, 0.3831], ["Hf", 0.2235, 0.7983, 0.2491], ["O", 0.8638, 0.2939, 0.3433], ["O", 0.1813, 0.0337, 0.5307], ["O", 0.379, 0.4092, 0.3941], ["Hf", 0.775, 0.8303, 0.3442], ["Hf", 0.7925, 0.9074, 0.6262], ["Sr", 0.45, 0.4045, 0.8474], ["O", 0.4432, 0.0101, 0.8916], ["O", 0.1849, 0.7572, 0.6217], ["Hf", 0.7995, 0.173, 0.7215], ["Hf", 0.4775, 0.9443, 0.0709], ["O", 0.9669, 0.2745, 0.7156], ["O", 0.6049, 0.1738, 0.36], ["O", 0.1468, 0.8556, 0.4158], ["O", 0.1472, 0.9697, 0.2183], ["Hf", 0.688, 0.4775, 0.1402], ["O", 0.9189, 0.8901, 0.4644], ["Hf", 0.7744, 0.7787, 0.0066], ["Hf", 0.9043, 0.6087, 0.7698], ["O", 0.1927, 0.7261, 0.8854], ["O", 0.7302, 0.2556, 0.5579], ["O", 0.912, 0.0292, 0.6994], ["O", 0.4291, 0.7109, 0.5145], ["O", 0.6598, 0.7334, 0.4447], ["O", 0.7334, 0.6025, 0.0197], ["O", 0.289, 0.0131, 0.0463], ["Hf", 0.9985, 0.3387, 0.2389], ["O", 0.1945, 0.2922, 0.8285], ["O", 0.1792, 0.2224, 0.0443], ["Hf", 0.5876, 0.6407, 0.6175], ["O", 0.0131, 0.4673, 0.8638], ["O", 0.2942, 0.5301, 0.0757], ["O", 0.0426, 0.4901, 0.1217], ["O", 0.377, 0.8833, 0.3694], ["Hf", 0.312, 0.8719, 0.5435], ["O", 0.7022, 0.976, 0.4658], ["O", 0.852, 0.4916, 0.2435], ["O", 0.5999, 0.8807, 0.2593], ["O", 0.9549, 0.2356, 0.0912], ["Hf", 0.2969, 0.6673, 0.7489], ["O", 0.6063, 0.4938, 0.5128], ["O", 0.0905, 0.4344, 0.3693], ["O", 0.6795, 0.0333, 0.7222], ["Hf", 0.0823, 0.13, 0.6658], ["O", 0.3671, 0.2935, 0.1919], ["O", 0.3864, 0.8064, 0.1575], ["Hf", 0.9762, 0.6238, 0.2324], ["O", 0.1101, 0.1857, 0.2978], ["O", 0.5868, 0.3826, 0.2806], ["Hf", 0.7934, 0.1506, 0.4068], ["O", 0.0824, 0.0965, 0.8606], ["O", 0.8898, 0.672, 0.3967], ["O", 0.5215, 0.4261, 0.0584], ["O", 0.8621, 0.0454, 0.2694], ["O", 0.6588, 0.8009, 0.6924], ["O", 0.961, 0.1239, 0.5006], ["Hf", 0.3302, 0.1695, 0.5652], ["O", 0.6028, 0.8463, 0.9486], ["O", 0.356, 0.1368, 0.3904], ["O", 0.0064, 0.5552, 0.6235], ["O", 0.9135, 0.7647, 0.6609], ["O", 0.4765, 0.5983, 0.7485], ["Hf", 0.8072, 0.1146, 0.0738], ["Hf", 0.4161, 0.473, 0.2067], ["Hf", 0.261, 0.1395, 0.1958], ["Hf", 0.5504, 0.3372, 0.4601], ["O", 0.9137, 0.7257, 0.9079], ["Hf", 0.1329, 0.419, 0.7046], ["Sr", 0.8361, 0.4656, 0.4829], ["O", 0.4524, 0.001, 0.5715], ["Hf", 0.0259, 0.7374, 0.5147], ["O", 0.843, 0.7646, 0.1854], ["Hf", 0.1458, 0.577, 0.9864], ["O", 0.8527, 0.9519, 0.0116], ["Hf", 0.2401, 0.5183, 0.4286], ["O", 0.175, 0.2796, 0.5865], ["O", 0.1033, 0.7218, 0.1235], ["Hf", 0.0266, 0.2604, 0.9235], ["O", 0.2423, 0.5123, 0.8335], ["O", 0.8284, 0.1997, 0.8969], ["O", 0.387, 0.8303, 0.7225], ["O", 0.4653, 0.2769, 0.6121], ["O", 0.5663, 0.6026, 0.2221], ["O", 0.6291, 0.073, 0.0792], ["Hf", 0.5373, 0.9235, 0.7747], ["O", 0.2537, 0.5226, 0.6085], ["O", 0.119, 0.659, 0.3601], ["O", 0.3364, 0.6259, 0.3038], ["Hf", 0.5385, 0.236, 0.1315], ["Hf", 0.2916, 0.1361, 0.9059], ["Hf", 0.4979, 0.7293, 0.3263], ["O", 0.7488, 0.5568, 0.7038], ["O", 0.2727, 0.0948, 0.7247], ["O", 0.4393, 0.2245, 0.9677], ["O", 0.717, 0.2888, 0.1087], ["Sr", 0.0718, 0.8986, 0.9653]]}, "run_times": ["r²SCAN and HSE06 on the channel in our DFT code, 2 runs (3 to 12 atoms): 8 to 30 s each on 16 vCPUs (AMD EPYC, Intel Xeon).", "melt, quench and vibrations of the glass with PET-MAD, 6 runs (99 atoms): 795 to 2,281 s each on 4 vCPUs (AMD EPYC, Intel Xeon).", "r²SCAN relaxation of the glass in our DFT code, 6 runs (99 atoms): 167 to 501 s each on 16 vCPUs (AMD EPYC, Intel Xeon).", "levels of the glass in our DFT code, once with HSE06 and twice with dielectric-dependent PBE0, 6 runs (99 atoms): 521 to 1,054 s each on 16 vCPUs (AMD EPYC).", "melt and quench of the film with PET-MAD, 16 runs (122 atoms): 1,901 to 2,333 s each on 4 vCPUs (AMD EPYC).", "relaxation of the sheet on the film with PET-MAD and D3, 16 runs (158 atoms): 383 to 559 s each on 4 vCPUs (AMD EPYC).", "r²SCAN+rVV10 relaxation of the stack in our DFT code, 15 runs (158 atoms): 84 to 326 s each on 16 vCPUs (AMD EPYC, Intel Xeon).", "r²SCAN+rVV10 relaxation of the stack in our DFT code, with no result as it stopped with an error, 2 runs: 316 to 386 s each on 16 vCPUs (AMD EPYC, Intel Xeon)."]}